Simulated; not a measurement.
{"formula": "ScZr2As2", "space_group": "P4/mbm", "property": "electric field gradients and quadrupole couplings", "method": {"name": "r²SCAN", "program": "dft", "known_error": "In our tests on 74 crystals, 83 quadrupole couplings of various elements lay typically 10% from the measured ones, and within 25% four times in five, though small ones can be far off."}, "notes": ["The gradients are for atoms at rest. Vzz is the tensor's principal value of largest size. A coupling is the size of eQVzz/h, for the isotope's tabulated quadrupole moment Q (Stone, IAEA, INDC(NDS)-0833, 2021)."], "caution": "Some of these results are doubtful; see the notes after them.", "structure": {"cell": {"a": 7.302, "c": 3.65}, "sites": [["Sc", "2a", 0, 0, 0], ["Zr", "4h", 0.1528, 0.6528, 0.5], ["As", "4g", 0.3534, 0.8534, 0]], "relaxed_in": "r²SCAN", "starting_structure": "a calculated one from the Alexandria database"}, "values": {"sites": {"Sc": {"Vzz_1e21_V_per_m2": -3.23, "asymmetry": 0.0, "isotope": "45Sc", "quadrupole_coupling_size_MHz": 17.2, "highest_NQR_line_MHz": 3.68}, "Zr": {"Vzz_1e21_V_per_m2": -6.27, "asymmetry": 0.04, "isotope": "91Zr", "quadrupole_coupling_size_MHz": 26.7, "highest_NQR_line_MHz": 8.0}, "As": {"Vzz_1e21_V_per_m2": 2.43, "asymmetry": 0.91, "Vzz_axis": "at right angles to c (towards a neighbouring As)", "isotope": "75As", "quadrupole_coupling_size_MHz": 18.3, "highest_NQR_line_MHz": 10.3}}}, "ground_state": {"method": "r²SCAN", "program": "dft", "energy_above_hull_meV_per_atom": 78, "magnetic_order": "none"}, "notes_on_the_results": {"notes": ["By Löwdin's projections, As's p orbital along the axis of Vzz holds 1.24 electrons, and the two across it 1.32 each on average. These counts move charge from anions to cations, so they compare only between sites with like neighbours, and to about 0.03 electron. In our tests an imbalance of under 0.2 electron followed the gradient poorly.", "At Sc and Zr, a coarser mesh of k-points may change the gradient by up to a quarter, or by 0.04 × 10²¹ V/m² where it is small.", "Where the asymmetry is near 1, Vzz's sign and axis say little."]}, "run_times": {"this_property": ["r²SCAN single point with electric field gradients, 2 runs (10 atoms): 9 s (980 k-points) and 13 s (1,920 k-points) on 16 vCPUs (AMD EPYC).", "r²SCAN single point (10 atoms, 448 k-points): 25 s on 4 vCPUs (AMD EPYC).", "Together these used 7.5 vCPU-minutes."]}}